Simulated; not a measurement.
{"formula": "Ca4LaO(BO3)3", "space_group": "Cm", "property": "lattice thermal conductivity", "of": {"temperature_K": 300}, "method": {"name": "harmonic phonons by finite displacements in r²SCAN", "program": "Our DFT code for the forces and phonopy 4.13 for the interpolation, with our own scripts for the force constants and sums", "known_error": "In our tests of r²SCAN, 11 of 136 crystals with a measured structure had an imaginary mode, and in 7 crystals whose lowest mode was at 20i to 73i cm⁻¹, VASP's lay within 9 cm⁻¹ of it."}, "notes": ["Wavevectors q are in the reciprocal axes of the conventional cell.", "The remaining notes are on the crystal's structure and ground state.", "The gap in r²SCAN is typically 20 to 30% too narrow, by our tests."], "caution": "Some of these results are doubtful; see the notes after them.", "values": {"conductivity_W_per_m_K": null}, "structure": {"cell": {"a": 8.147, "b": 16.047, "c": 3.628, "beta": 101.4}, "sites": [["Ca", "4b", 0, 0.1144, 0], ["Ca", "4b", 0.1287, 0.3186, 0.3381], ["La", "2a", 0.3532, 0, 0.6652], ["B", "2a", 0.7412, 0, 0.3764], ["B", "4b", 0.3128, 0.1958, 0.7578], ["O", "2a", 0.1734, 0, 0.0818], ["O", "2a", 0.5683, 0, 0.279], ["O", "4b", 0.1601, 0.1687, 0.5588], ["O", "4b", 0.322, 0.2707, 0.9453], ["O", "4b", 0.326, 0.4252, 0.4247], ["O", "4b", 0.4554, 0.1485, 0.7631]], "relaxed_in": "r²SCAN", "starting_structure": "a measured one from the Crystallography Open Database"}, "ground_state": {"method": "r²SCAN", "program": "our DFT code", "energy_above_hull_meV_per_atom": 1, "magnetic_order": "none"}, "notes_on_the_results": {"notes": ["No conductivity was calculated, since the Boltzmann equation needs every phonon to be real.", "There are imaginary modes at 1 of the 7 wavevectors that were calculated. The lowest calculated mode is 38i cm⁻¹ at q = (1/3, 1, 0). It has 47% of its kinetic energy on O, 31% on Ca and 18% on La. O moves furthest. So the crystal would distort at 0 K, unless zero-point motion prevents it. Heat can make such a structure stable, which harmonic phonons can't show."]}, "run_times": {"this_property": ["Our DFT code, r²SCAN single point, 60 runs (18 atoms): from 17 s (48 k-points) to 32 s (63 k-points) on 4 vCPUs (AMD EPYC), summing to 23 min.", "Our DFT code, r²SCAN single point, 253 runs: from 10 s (36 atoms, 24 k-points) to 46 s (54 atoms, 21 k-points) on 16 vCPUs, summing to 72 min.", "Our DFT code, r²SCAN DFPT permittivity and Born charges with their ground state (18 atoms, 48 k-points, further k-points of its own for the field's response): 12 s on 16 vCPUs (AMD EPYC).", "phonopy, phonon spectrum and thermal properties from given force constants (18 atoms): 9 s on 4 vCPUs (AMD EPYC).", "phonopy, phonon density of states from given force constants (18 atoms): 7 s on 4 vCPUs (Intel Xeon).", "Together these used 21 vCPU-hours."]}}